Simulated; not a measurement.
{"formula": "Na3OCl", "space_group": "Pm-3m", "property": "point defect", "of": {"defect": "O vacancy"}, "method": {"name": "HSE06 supercell at one k-point, with the atoms held where r²SCAN left them after a search in PBEsol, and corrected for its size", "program": "VASP 6.6.1, with our DFT code for the band gap and the permittivities, and pydefect 0.10.1 for the correction", "known_error": "Seven anion vacancies' levels were 0.5 eV from measured ones on average."}, "notes": ["Charges from +2 to 0 were calculated, in a supercell of 50 atoms whose images lie 10.0 Å apart. There, at one mean-value k-point, away from Γ, VASP relaxed six defect structures with PBEsol, and then, with r²SCAN, the best at each charge that the defect held. A relaxation stops, often at its first step in the second functional, once it is predicted to gain under 4 meV more in the first or 8 meV in the second, and that gain is counted. One that runs out of steps may have up to 50 meV left. The size correction (after Kumagai and Oba) uses a static permittivity of 14.5.", "The remaining notes are on the crystal's structure and ground state.", "The gap in r²SCAN is typically 20 to 30% too narrow, by our tests."], "caution": "Some of these results are doubtful; see the notes after them.", "values": {"host_band_gap_eV": 3.58, "stable_charges": [2, 1, 0], "further_charges_may_be_stable": true, "transition_levels": [{"charges": "+2/+1", "above_valence_band_eV": 1.86, "below_conduction_band_eV": 1.72}, {"charges": "+1/0", "above_valence_band_eV": 2.64, "below_conduction_band_eV": 0.94}]}, "structure": {"cell": {"a": 4.466}, "sites": [["Na", "3c", 0, 0.5, 0.5], ["O", "1b", 0.5, 0.5, 0.5], ["Cl", "1a", 0, 0, 0]], "relaxed_in": "r²SCAN", "starting_structure": "a measured one from the Crystallography Open Database"}, "ground_state": {"method": "r²SCAN", "program": "our DFT code", "energy_above_hull_meV_per_atom": 7, "magnetic_order": "none"}, "notes_on_the_results": {"notes": ["VASP then ran HSE06 on three of the defect's structures and on the perfect cell, with the atoms held. Those are the states that were stable in r²SCAN or might become so, and the hybrid hasn't tested any other charge. The valence-band top is the perfect cell's highest level, moved by r²SCAN's step from its k-point to the true top, and the gap of 3.6 eV is HSE06's by our DFT code.", "As the Fermi level rises through the gap, the defect's charge goes from +2 to +1, then 0. (+2/+1) lies 1.86 eV above the valence-band top and 1.72 eV below the conduction-band bottom. (+1/0) lies 2.64 eV above the valence-band top and 0.94 eV below the conduction-band bottom. No negative state was found to be stable in the gap.", "Counting from the valence-band top, the study from r²SCAN's energies, in the same gap, has (+2/+1) at 1.84 eV; (+1/0) at 2.78 eV.", "At a charge of +2, its 6 nearest Na (at first 2.23 Å away) move about 0.2 Å outwards. At a charge of +1, with one unpaired electron, its 6 nearest Na (at first 2.23 Å away) move about 0.1 Å outwards. At a charge of 0, its 6 nearest Na (at first 2.23 Å away) move about 0.05 Å outwards.", "No run was made at a negative charge, since the search stops where PBEsol shows no level of the defect's own for more electrons, so such a state isn't ruled out.", "HSE06 often makes so wide a gap too narrow, by a few tenths of an eV or, in the widest, by over 2 eV, so levels may lie further from one edge or both than is given, and one just inside the true gap may be missed.", "Another form of this crystal is 3 meV per atom lower, so this one may be unstable to a distortion that this supercell can't hold."]}, "run_times": {"this_property": ["Our DFT code, r²SCAN single point, 2 runs (5 atoms): 3 s (500 k-points) and 4 s (5×5×5 k-mesh) on 4 vCPUs (Intel Xeon).", "Our DFT code, HSE06 single point with band energies (5 atoms, 5×5×5 k-mesh, bands at 2 k-points): 6 s on 16 vCPUs (AMD EPYC).", "Our DFT code, r²SCAN single point with band energies (5 atoms, 256 k-points, bands at 4 k-points): 5 s on 4 vCPUs (Intel Xeon).", "Our DFT code, r²SCAN DFPT Γ-point phonons, permittivity and Born charges with their ground state (5 atoms, 256 k-points, further k-points of its own for the field's response): 31 s on 4 vCPUs (AMD EPYC).", "pydefect, finite-size charge corrections, 8 runs: 1 to 2 s each on 4 vCPUs (AMD EPYC), summing to 14 s.", "Its runs, timed or not, include those on the perfect crystal, and the semilocal search for the defect's structures."]}}